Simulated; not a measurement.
{"formula": "LiCoO2", "space_group": "R-3m", "property": "the optical frequencies, with the atoms that move in each", "method": {"name": "lattice dynamics at Γ, starting from the crystal as relaxed in PBE+U (U = 3.32 eV on Co)", "program": "our DFT code", "run_in": "PBE+U", "as_run": ["Our DFT code calculated the vibrations at Γ by perturbation theory in PBE+U, for the relaxed crystal."], "in_general": "The harmonic frequencies at the zone centre of the primitive cell are calculated in the ground state's own method and magnetic order, for a metal or an insulator. They leave out the longitudinal shift, anharmonicity and the rest of the zone, so they can't show that a crystal is stable. Against 15 or more crystals' measurements, r²SCAN's and HSE06's highest frequency was typically 2 or 3% off, more if soft. Our DFT code gives the force constants, or VASP the forces on displaced atoms, from which our own scripts take them. The scripts impose the crystal's symmetry and the acoustic sum rule, and find the modes."}, "notes": ["Our DFT code calculated the vibrations at Γ by perturbation theory in PBE+U, for the relaxed crystal."], "values": {"lowest_optical_vibration_at_Γ_in_cm⁻¹": 218, "highest_vibration_at_Γ_without_the_longitudinal_shift_in_cm⁻¹": 580}, "structure": {"cell": {"a": 2.841, "c": 14.136}, "sites": [["Li", "3a", 0, 0, 0], ["Co", "3b", 0, 0, 0.5], ["O", "6c", 0, 0, 0.2395]], "relaxed_in": "PBE+U (U = 3.32 eV on Co)", "starting_structure": "a measured one from the Crystallography Open Database"}, "notes_on_the_results": {"notes": ["Optical vibrations at Γ in cm⁻¹, each with the element that has the largest share of its kinetic energy: 218 (×2, 93% Li), 372 (88% Li), 473 (×2, 100% O), 529 (×2, 65% O), 575 (100% O), 580 (55% O). In a polar crystal these are the transverse frequencies.", "Each element's frequency in cm⁻¹, if one of its atoms moved in every primitive cell, all in step, with the other atoms held, as a root mean square over sites and directions: Li 275, Co 332 and O 474. That leaves out the forces between an atom and its own copies, the nearest 2.8 Å away, so an atom that moved alone could be far faster. The root mean square of all the frequencies at Γ, with the three acoustic ones as zero, is 399 cm⁻¹."]}, "run_times": {"this_calculation": ["Our DFT code, PBE+U DFPT Γ-point phonons with their ground state (4 atoms, 500 k-points): 29 s on 4 vCPUs (Intel Xeon)."]}}